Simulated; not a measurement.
{"formula": "Ca4AuInN2", "space_group": "Amm2", "property": "Mössbauer parameters", "of": {"nucleus": "197Au"}, "method": {"name": "r²SCAN", "program": "dft", "known_error": "Those of linear gold(I) were 11 to 38% too small, and those of square-planar gold(III) up to 1.9 mm/s off, most of all where the measured one is near zero."}, "notes": ["Spin–orbit coupling is left out, which can move the gradients at and beside Au and In. In our tests it moved some heavy elements' by next to nothing, and Bi's in Bi₂Se₃ by over half.", "The line was fitted to shifts from −1.47 to +2.45 mm/s, so one outside that range may be further off."], "structure": {"cell": {"a": 4.957, "b": 3.532, "c": 19.15}, "sites": [["Ca", "2a", 0, 0, 0], ["Ca", "2a", 0, 0, 0.1682], ["Ca", "2b", 0.5, 0, 0.3961], ["Ca", "2b", 0.5, 0, 0.565], ["Au", "2a", 0, 0, 0.814], ["In", "2b", 0.5, 0, 0.7492], ["N", "2a", 0, 0, 0.5855], ["N", "2b", 0.5, 0, 0.979]], "relaxed_in": "r²SCAN", "starting_structure": "a calculated one from the Open Quantum Materials Database"}, "values": {"sites": {"Au": {"isomer_shift_mm_per_s": null, "quadrupole_splitting_mm_per_s": -3.72, "Vzz_1e21_V_per_m2": -34.7, "asymmetry": 0.26, "Vzz_axis": "along a"}}}, "ground_state": {"method": "r²SCAN", "program": "dft", "energy_above_hull_meV_per_atom": 30, "magnetic_order": "none"}, "notes_on_the_results": {"notes": ["The parameters are for atoms at rest. Velocities are for the γ ray of 77.3 keV. The splitting has the sign of eQVzz, for the ground level's tabulated quadrupole moment Q of +547 mb (Stone, IAEA, INDC(NDS)-0833, 2021).", "At Au the isomer shift comes out as +5.22 mm/s.", "By Löwdin's projections in the DFT code, Au's d orbitals hold 9.73 electrons, and dxy + dx²−y² − (dxz + dyz)/2 − dz² is +0.07, with z along the axis of Vzz. These counts move charge from anions to cations, so they compare only between sites with like neighbours, and to about 0.03 electron. A positive imbalance makes Vzz more positive, but uneven p orbitals, which aren't counted, often outweigh it.", "The isomer shift is against a source in Pt, from the density at the nucleus by a straight line that is fitted to the measured shifts of 12 sites. It misses those by nearly a fifth of their range, so the shift isn't given as a value."]}, "run_times": {"this_property": ["r²SCAN single point with electric field gradients (8 atoms, 2,688 k-points): 3.4 min on 4 vCPUs (Intel Xeon).", "r²SCAN single point with electric field gradients on a coarser k-mesh as a check (8 atoms, 1,188 k-points): 75 s on 4 vCPUs (Intel Xeon).", "r²SCAN single point (8 atoms, 560 k-points): 33 s on 4 vCPUs (AMD EPYC).", "Together these used 21 vCPU-minutes."]}}